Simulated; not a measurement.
{"material": "amorphous SiO₂/largely crystalline HfO₂ with an oxide layer of Rb, at 10.9×10¹⁴ cations/cm²", "family": "thinner and thicker dipole layers between amorphous silica and largely crystalline hafnia", "design": {"dopant": "Rb", "codopant": null, "share": 50, "cations": 12}, "added_cations_1e14_per_cm2": {"Rb": 10.88}, "method": "Learned potentials made this structure. NEP89 quenched the two films, and PET-MAD relaxed them, and then, with every mass set to 25 u, melted the middle of the stack at 5000 K, held it at 3200 K for 4.5 ps, cooled it to 1400 K in 9 ps and then to 100 K, and relaxed it. r²SCAN at 500 eV (PAW, Γ point, dipole correction) then relaxed it for up to 12 steps, towards 0.12 eV/Å. Atoms tagged 0 stayed where the potentials put them, and those tagged 2 moved as one body. The undoped stacks' and crystalline oxides' values were calculated beforehand in the DFT code, with the same PAW files. A threshold shift is the vacuum step of a blank, which is the same stack with a layer of HfO₂, less this stack's. The blank's layer has as many cations as this one. What HSE06 adds to the blank is taken from a blank with eight. No cell was tested for whether bonds still join the silica to the hafnia.", "check_against_measurements": "At this dose the method failed its check. With La, Al and Y, mean shifts from the blank were 0.37 V off, where predicting no shift gives 0.29, though the three came out in the measured order. From the stack with no layer, which wasn't the check's zero, they were 0.20 V off. The measured values were interpolated or scaled from other doses, and the other elements and quantities are unchecked at this one. No measured shift was compared for Rb.", "limits": "There is no silicon channel, gate metal or fixed charge, and the layer was put at the interface by hand. The potentials have no explicit long-range electrostatics. PET-MAD's energies favour large dipoles more than r²SCAN's do, so it probably exaggerates differences between layers. The slab's free faces can set its gap. The melt's height is fixed by an assumed volume for each oxide, which the added thickness mostly repeats.", "note": "This is one small glass. Its step scatters from glass to glass by 0.6 to 1.2 V, depending on the layer, so only the mean of many is a prediction. A state's shares are as the DFT code divides it among the atoms, and another division would give other shares.", "zero_of_the_shifts": "The blank only adds HfO₂ to HfO₂, which should shift nothing, yet its vacuum step lies 0.41 ± 0.05 V from that of the stack with no layer, for an unknown cause. So the zero of these shifts is unsure by about that much, and those from the blank were mostly more negative than the measured ones.", "threshold_shift_of_all_cells_V": {"mean": -2.973, "standard_error": 0.124, "cells": 98, "mean_from_the_stack_with_no_layer": -2.576}, "r2SCAN": {"vacuum_step_hafnia_less_silica_eV": 1.767, "slab_gap_eV": 2.279, "highest_filled_state_shares": {"O": 0.95, "Si": 0.0, "Hf": 0.05, "Rb": 0.0}, "lowest_empty_state_shares": {"O": 0.54, "Si": 0.16, "Hf": 0.0, "Rb": 0.29}, "threshold_shift_V": -3.64, "largest_force_left_eV_per_angstrom": 0.066, "dopants": {"Rb": {"effective_coordination_number": 4.61, "oxygen_bond_angstrom": 2.816, "share_of_its_oxygens_on_Si": 0.43, "share_of_its_oxygens_on_Hf": 0.57}}, "Si_O_Si_bridges": 46, "oxygens_on_one_Si": 4, "O_O_bonds": 0}, "structure_from_the_learned_potentials": {"cell_angstrom": [10.5, 10.5, 31.0], "elements": "O O O O Si O O Si O Si O Si O O O O O Si Si O O Si Si Si O Si O O O Si O O O Si Si O O O Si O Si O O Si O Si O O Si O O O O O Si O O O O O O Si O Si Si O O O Si O O Si O O Hf O O O O O Hf O Hf Hf O O O Hf Hf O Hf Hf O O Hf Hf O O O O O O O O O Hf O O Hf Hf O O O O O O O Hf O O O Hf Hf Hf O Hf Hf O O O Hf O O O Hf O O O Hf O Hf O Hf O Rb Rb Rb Rb O Rb O Rb O O O Rb O Rb Rb Rb Rb Rb", "tags": "111010101100111010101010011111110101000001110000000000011001110011110001112212122212112122222111111122121221212212112121112111222212211221112122111111111111111111", "positions_angstrom": [[2.858, 5.668, 11.597], [7.749, 8.167, 9.949], [9.632, 1.791, 12.23], [5.884, 2.443, 5.684], [0.727, 1.578, 11.811], [0.564, 1.267, 5.599], [7.118, 2.119, 12.503], [8.22, 1.629, 8.484], [8.899, 5.949, 9.466], [4.033, 5.235, 10.488], [4.979, 0.571, 7.45], [3.121, 4.092, 7.867], [6.776, 8.567, 12.52], [0.557, 9.21, 9.909], [1.203, 7.777, 12.057], [8.508, 2.124, 5.445], [9.313, 9.018, 11.897], [9.2, 8.319, 6.062], [1.582, 8.224, 9.148], [8.0, 7.351, 5.455], [5.572, 1.103, 9.946], [5.835, 0.018, 8.703], [7.939, 8.131, 11.586], [1.862, 1.843, 8.962], [3.276, 1.653, 5.815], [4.448, 7.808, 9.216], [8.316, 1.941, 10.034], [3.184, 4.995, 9.168], [0.172, 5.352, 11.523], [1.403, 6.354, 11.232], [8.459, 4.087, 11.452], [1.268, 6.722, 9.671], [7.012, 6.582, 7.732], [9.108, 5.482, 11.003], [3.934, 6.487, 6.354], [3.083, 8.539, 9.728], [9.583, 1.3, 7.681], [5.411, 6.386, 5.66], [4.66, 1.943, 6.634], [0.157, 7.94, 5.412], [6.974, 6.236, 6.131], [1.002, 10.446, 12.177], [3.19, 1.956, 9.9], [8.336, 2.474, 11.537], [1.915, 0.639, 7.87], [9.534, 1.0, 6.078], [1.792, 3.168, 7.999], [2.84, 7.321, 5.495], [8.152, 7.243, 8.693], [7.395, 0.229, 8.296], [2.162, 9.77, 5.609], [4.149, 7.168, 7.796], [7.429, 4.682, 5.813], [3.195, 5.057, 6.579], [1.643, 8.293, 5.992], [4.565, 1.849, 12.241], [4.895, 6.616, 10.262], [9.048, 9.944, 5.81], [7.467, 2.858, 7.726], [8.407, 6.585, 11.961], [4.871, 3.866, 10.731], [5.708, 2.201, 13.45], [4.41, 3.12, 7.723], [1.981, 0.748, 6.224], [4.582, 2.202, 10.669], [0.749, 1.726, 10.153], [5.496, 9.016, 9.118], [1.576, 2.444, 12.787], [7.337, 3.072, 6.118], [9.196, 7.953, 7.664], [1.437, 8.235, 7.589], [0.368, 9.118, 11.515], [9.265, 3.158, 19.741], [0.431, 8.521, 21.913], [2.237, 0.55, 25.16], [0.485, 6.949, 25.584], [6.046, 0.74, 20.898], [2.24, 9.797, 23.576], [8.306, 4.876, 16.758], [5.738, 9.804, 23.572], [9.236, 0.552, 25.158], [5.738, 7.278, 23.773], [7.716, 1.926, 20.394], [5.737, 0.554, 25.156], [0.788, 5.81, 21.595], [4.137, 1.258, 18.592], [5.737, 2.027, 23.766], [9.569, 4.744, 21.088], [7.488, 8.391, 24.056], [7.488, 4.509, 25.529], [5.737, 5.804, 25.161], [0.489, 3.137, 24.058], [3.988, 4.508, 25.533], [9.473, 0.855, 21.009], [2.083, 7.466, 21.297], [9.816, 4.177, 17.758], [9.237, 9.202, 19.338], [5.926, 3.395, 19.925], [0.996, 0.547, 18.821], [0.513, 3.168, 21.904], [0.487, 4.507, 25.529], [9.238, 7.272, 23.763], [2.083, 3.142, 19.833], [7.49, 6.951, 25.583], [7.495, 8.636, 21.815], [7.488, 3.141, 24.055], [2.237, 7.27, 23.77], [9.964, 2.2, 17.077], [3.986, 8.389, 24.06], [9.263, 9.371, 21.271], [7.488, 9.759, 25.531], [0.486, 9.756, 25.527], [7.52, 3.263, 21.954], [2.237, 2.02, 23.768], [3.813, 8.368, 21.97], [5.675, 6.707, 20.643], [3.985, 6.95, 25.588], [4.485, 1.844, 20.429], [9.238, 2.023, 23.768], [2.078, 8.285, 19.553], [4.054, 3.356, 21.892], [2.269, 4.353, 21.451], [3.987, 3.14, 24.058], [2.982, 9.97, 18.827], [2.972, 9.461, 17.002], [1.016, 1.601, 20.552], [2.237, 5.8, 25.161], [5.737, 4.556, 23.574], [3.987, 1.7, 25.584], [3.989, 9.758, 25.533], [5.557, 8.636, 21.092], [7.486, 1.701, 25.581], [9.235, 9.8, 23.573], [2.759, 0.723, 20.881], [6.11, 4.838, 21.41], [9.238, 4.55, 23.572], [0.487, 1.698, 25.587], [3.219, 5.877, 20.744], [9.526, 0.414, 17.992], [4.82, 9.1, 19.341], [9.237, 5.803, 25.155], [7.866, 5.682, 21.227], [0.488, 8.386, 24.055], [2.24, 4.549, 23.577], [5.864, 10.122, 16.984], [3.945, 6.542, 18.31], [8.201, 10.437, 14.117], [4.321, 9.603, 12.559], [9.944, 5.55, 19.29], [1.338, 10.427, 15.136], [9.445, 9.827, 16.434], [2.328, 2.593, 17.148], [0.841, 4.763, 16.687], [5.687, 0.992, 14.48], [5.537, 3.657, 14.07], [6.991, 5.909, 14.35], [7.719, 1.117, 18.555], [0.439, 7.535, 17.466], [9.921, 3.701, 14.473], [2.927, 4.28, 14.02], [7.728, 6.979, 18.696], [6.379, 2.945, 16.948]]}, "structure_after_r2SCAN": {"cell_angstrom": [10.5, 10.5, 31.0], "elements": "O O O O Si O O Si O Si O Si O O O O O Si Si O O Si Si Si O Si O O O Si O O O Si Si O O O Si O Si O O Si O Si O O Si O O O O O Si O O O O O O Si O Si Si O O O Si O O Si O O Hf O O O O O Hf O Hf Hf O O O Hf Hf O Hf Hf O O Hf Hf O O O O O O O O O Hf O O Hf Hf O O O O O O O Hf O O O Hf Hf Hf O Hf Hf O O O Hf O O O Hf O O O Hf O Hf O Hf O Rb Rb Rb Rb O Rb O Rb O O O Rb O Rb Rb Rb Rb Rb", "tags": "111010101100111010101010011111110101000001110000000000011001110011110001112212122212112122222111111122121221212212112121112111222212211221112122111111111111111111", "positions_angstrom": [[2.846, 5.667, 11.593], [7.743, 8.178, 9.931], [9.646, 1.81, 12.184], [5.884, 2.443, 5.684], [0.737, 1.592, 11.768], [0.564, 1.267, 5.599], [7.114, 2.161, 12.468], [8.22, 1.629, 8.484], [8.906, 5.958, 9.452], [4.026, 5.218, 10.501], [4.979, 0.571, 7.45], [3.121, 4.092, 7.867], [6.743, 8.623, 12.479], [0.545, 9.197, 9.889], [1.193, 7.79, 12.04], [8.508, 2.124, 5.445], [9.303, 9.026, 11.871], [9.2, 8.319, 6.062], [1.585, 8.216, 9.152], [8.0, 7.351, 5.455], [5.572, 1.107, 9.924], [5.835, 0.018, 8.703], [7.918, 8.157, 11.577], [1.862, 1.843, 8.962], [3.276, 1.653, 5.815], [4.45, 7.803, 9.226], [8.316, 1.954, 10.019], [3.187, 4.985, 9.168], [0.156, 5.376, 11.523], [1.398, 6.363, 11.23], [8.457, 4.104, 11.414], [1.275, 6.711, 9.661], [7.012, 6.582, 7.732], [9.097, 5.507, 11.0], [3.934, 6.487, 6.354], [3.084, 8.539, 9.72], [9.583, 1.3, 7.681], [5.411, 6.386, 5.66], [4.66, 1.943, 6.634], [0.157, 7.94, 5.412], [6.974, 6.236, 6.131], [0.992, 10.465, 12.137], [3.189, 1.933, 9.888], [8.338, 2.495, 11.52], [1.915, 0.639, 7.87], [9.534, 1.0, 6.078], [1.792, 3.168, 7.999], [2.84, 7.321, 5.495], [8.152, 7.243, 8.693], [7.395, 0.229, 8.296], [2.162, 9.77, 5.609], [4.149, 7.168, 7.796], [7.429, 4.682, 5.813], [3.195, 5.057, 6.579], [1.643, 8.293, 5.992], [4.577, 1.784, 12.239], [4.895, 6.598, 10.253], [9.048, 9.944, 5.81], [7.467, 2.858, 7.726], [8.373, 6.607, 11.937], [4.85, 3.839, 10.728], [5.709, 2.23, 13.426], [4.41, 3.12, 7.723], [1.981, 0.748, 6.224], [4.57, 2.171, 10.683], [0.724, 1.72, 10.107], [5.498, 9.006, 9.07], [1.635, 2.491, 12.661], [7.337, 3.072, 6.118], [9.196, 7.953, 7.664], [1.437, 8.235, 7.589], [0.358, 9.128, 11.5], [9.497, 2.867, 19.42], [0.659, 8.233, 21.568], [2.47, 0.25, 24.832], [0.718, 6.649, 25.256], [6.306, 0.43, 20.578], [2.474, 9.497, 23.248], [8.541, 4.568, 16.506], [5.971, 9.504, 23.244], [9.47, 0.251, 24.83], [5.971, 6.977, 23.445], [7.95, 1.638, 20.09], [5.97, 0.254, 24.829], [1.006, 5.507, 21.3], [4.394, 0.955, 18.297], [5.97, 1.727, 23.439], [9.788, 4.43, 20.821], [7.722, 8.091, 23.728], [7.721, 4.208, 25.201], [5.97, 5.503, 24.833], [0.722, 2.836, 23.73], [4.222, 4.208, 25.205], [9.702, 0.565, 20.655], [2.309, 7.163, 20.989], [10.06, 3.879, 17.51], [9.46, 8.92, 19.046], [6.16, 3.078, 19.619], [1.248, 0.242, 18.485], [0.741, 2.851, 21.573], [0.721, 4.206, 25.201], [9.471, 6.972, 23.435], [2.297, 2.837, 19.507], [7.724, 6.651, 25.255], [7.726, 8.315, 21.485], [7.722, 2.841, 23.727], [2.471, 6.969, 23.442], [10.25, 1.895, 16.779], [4.22, 8.089, 23.732], [9.484, 9.087, 20.995], [7.721, 9.458, 25.203], [0.719, 9.456, 25.199], [7.77, 2.969, 21.623], [2.471, 1.719, 23.44], [4.041, 8.052, 21.638], [5.88, 6.383, 20.324], [4.219, 6.649, 25.26], [4.737, 1.531, 20.145], [9.472, 1.722, 23.441], [2.332, 7.99, 19.233], [4.29, 3.067, 21.555], [2.486, 4.055, 21.131], [4.22, 2.84, 23.73], [3.22, 9.673, 18.501], [3.221, 9.199, 16.647], [1.258, 1.289, 20.23], [2.47, 5.5, 24.834], [5.97, 4.255, 23.246], [4.22, 1.399, 25.256], [4.222, 9.458, 25.205], [5.786, 8.313, 20.788], [7.72, 1.401, 25.254], [9.468, 9.5, 23.245], [3.0, 0.41, 20.546], [6.325, 4.533, 21.109], [9.472, 4.249, 23.244], [0.721, 1.398, 25.259], [3.411, 5.571, 20.383], [9.726, 0.121, 17.74], [5.056, 8.783, 19.025], [9.47, 5.502, 24.828], [8.086, 5.369, 20.91], [0.722, 8.086, 23.727], [2.473, 4.248, 23.249], [6.152, 9.858, 16.79], [4.154, 6.26, 18.014], [8.278, 10.511, 14.089], [4.332, 9.59, 13.086], [10.174, 5.256, 19.004], [1.387, 10.375, 15.064], [9.58, 9.533, 16.188], [2.622, 2.347, 16.887], [1.071, 4.518, 16.402], [5.762, 1.046, 14.478], [5.485, 3.699, 13.984], [7.131, 5.802, 14.41], [7.934, 0.879, 18.215], [0.624, 7.264, 17.244], [10.018, 3.671, 14.31], [2.867, 4.377, 14.136], [7.967, 6.692, 18.475], [6.459, 2.768, 16.834]]}, "run_times": ["melt and quench of 2 cells with the learned potential PET-MAD, 64 runs (162 atoms): 3,650 to 7,437 s each on 4 vCPUs (AMD EPYC).", "r²SCAN relaxation, 106 runs (162 atoms): 187 to 972 s each on 16 vCPUs (AMD EPYC, Intel Xeon).", "HSE06 single point, 4 runs (162 atoms): 448 to 1,031 s each on 16 vCPUs (AMD EPYC, Intel Xeon).", "r²SCAN relaxation (162 atoms): 435 s on 16 vCPUs (AMD EPYC)."]}